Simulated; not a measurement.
{"formula": "ZnP2", "space_group": "P2_1/c", "property": "surface energy and band edges", "of": {"face": "(1 0 0)", "termination": "Zn, with P at 0.14 Å beneath it as cut"}, "method": {"name": "r²SCAN on a slab, with HSE06 for the band edges that are marked so", "program": "dft", "known_error": "In our tests on ten faces, ionisation energies were on average 0.4 eV off in HSE06 and 0.8 in r²SCAN, and up to 1.1 and 1.7 too low (MgO), and seven faces' affinities 0.3 and 0.4 eV off on average, and up to 0.9 and 1.2; the surface energy is untested."}, "notes": ["The cut breaks 7.3 Zn–P (2.35 Å) bonds per nm², for the two new faces together.", "The slab is bare and stoichiometric. A learned potential (PET-OMat) chose its cut and starting positions, from which r²SCAN relaxed it, with its middle held. A reconstruction may have been missed."], "structure": {"cell": {"a": 8.811, "b": 7.264, "c": 7.534, "beta": 102.35}, "sites": [["Zn", "4e", 0.082, 0.2472, 0.3945], ["Zn", "4e", 0.3923, 0.5962, 0.2244], ["P", "4e", 0.0766, 0.7439, 0.8949], ["P", "4e", 0.2351, 0.5191, 0.4401], ["P", "4e", 0.242, 0.5157, 0.9283], ["P", "4e", 0.3756, 0.573, 0.7166]], "relaxed_in": "r²SCAN", "starting_structure": "a calculated one from the Materials Project", "slab": {"atoms": 72, "thickness_A": 25.8, "surface_cell": {"a": 7.26, "b": 7.53, "gamma": 90.0}}}, "values": {"surface_energy_J_per_m2": 0.6, "ionisation_energy_eV": 4.52, "electron_affinity_eV": 3.55, "ionisation_energy_hse06_eV": 4.74, "electron_affinity_hse06_eV": 3.3, "gap_at_face_eV": 0.97, "tensile_surface_stress_averaged_over_directions_N_per_m": -0.1, "outer_atoms_move_out_from_slab_middle_A": {"Zn": -0.37}}, "ground_state": {"method": "r²SCAN", "program": "dft", "energy_above_hull_meV_per_atom": 0, "magnetic_order": "none"}, "notes_on_the_results": {"notes": ["The remaining notes are on the crystal's structure and ground state.", "At its size, the gap in r²SCAN is typically 20 to 40% too narrow, by our tests, and can be under half the real one."]}, "run_times": {"this_property": ["The learned potential PET-OMat, first guess at the structure, which DFT may not use (24 atoms): 8 s on 4 vCPUs (Intel Xeon).", "The learned potential PET-OMat, screening and relaxations of candidate slabs, 4 runs: from 77 s (at most 128 atoms, 1 face) to 8.4 min (at most 128 atoms, 14 faces) on 16 vCPUs (AMD EPYC), summing to 14 min.", "r²SCAN relaxation in a fixed cell, 8 runs (cell with vacuum): from 54 s (48 atoms, 6 k-points, 4 steps) to 6.7 min (72 atoms, 12 k-points, 4 steps) on 16 vCPUs, summing to 22 min.", "r²SCAN single point, 15 runs: from 7 s (24 atoms, 4×4×4 k-mesh) to 2.8 min (72 atoms, 16 k-points, cell with vacuum) on 16 vCPUs, summing to 13 min.", "r²SCAN single point with band energies, 4 runs (72 atoms, cell with vacuum): from 89 s to 3.8 min (both of those: 16 k-points, bands at 16 k-points) on 16 vCPUs (AMD EPYC), summing to 9.6 min.", "r²SCAN single point with band energies, 2 runs (24 atoms, bands at 1 k-point): 13 s (36 k-points) and 14 s (40 k-points) on 4 vCPUs (AMD EPYC).", "HSE06 single point with band energies (24 atoms, 36 k-points, bands at 1 k-point): 2.5 min on 32 vCPUs (AMD EPYC).", "HSE06 single point, 4 runs (48 atoms, cell with vacuum): from 13 min (6 k-points) to 25 min (9 k-points) on 16 vCPUs (AMD EPYC), summing to 75 min.", "Together these used 37 vCPU-hours.", "These runs were for 4 cuts of its faces together."]}}